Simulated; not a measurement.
{"formula": "Fe3Rh2Ir3", "space_group": "Pmmm", "property": "orbital make-up of the electronic states", "method": {"name": "r²SCAN, with Löwdin's projections of the states", "program": "our DFT code", "known_error": "In our tests on 61 crystals, our DFT code and VASP agreed within 0.05 eV on a centre and 1 point on a share nine times in ten, but another choice of orbitals often changes a share by 10 to 60% of itself, and typically moves a centre by 0.1 eV, or by 0.3 for an early metal's d and 0.7 for a metal's p."}, "notes": ["Our DFT code projects the states on free atoms' orbitals, made orthogonal by Löwdin's method, and our own script averages over energy, so counts and shares are approximate.", "A shell's centre is the mean energy of the middle 80% of its filled states, over all its element's atoms, and its marks are the means around their 10% and 90% points. Its count includes its share of the bonds, so a formally empty shell has one too.", "Energies are from the Fermi level, and states are counted down to −12 eV. A shell may have gaps between its marks, so its centre is a mean and needn't be a level. Weight in a distant band can pull a mark far out, and the centre too.", "Densities of states are of both spins, and are converged to about 5%, except beside narrow peaks and in dips. Those at the Fermi level are averaged over about 0.1 eV, so beside a steep edge they take in its tail.", "The rest of the states lies in shells that aren't named, such as most elements' outer s, or in no orbital, as between the atoms. Most metals' empty p shells aren't projected on, so their neighbours' counts and shares take in part of that weight.", "These states are calculated without spin–orbit coupling, which would split Ir 5d.", "The remaining notes are on the crystal's structure and ground state.", "r²SCAN puts the magnetic metals Cr, Fe and Co too low in energy beside many of their compounds, so one that has been made can seem unstable, most of all where that element is among its competing phases.", "r²SCAN can give a metal moments that are too large, or that the real one lacks, and can choose the wrong order."], "values": {"filled_shells": {"Fe 3d": {"electrons_per_atom": 6.5, "centre_eV": -3.54, "lower_mark_eV": -5.6, "upper_mark_eV": -1.0}, "Rh 4d": {"electrons_per_atom": 8.3, "centre_eV": -3.09, "lower_mark_eV": -5.7, "upper_mark_eV": -0.8}, "Ir 5d": {"electrons_per_atom": 8.0, "centre_eV": -3.38, "lower_mark_eV": -5.9, "upper_mark_eV": -0.8}}, "states_at_the_fermi_level_per_eV_per_atom": 0.9, "mean_states_per_eV_per_atom_in_ranges_from_the_fermi_level": {"−1.5 to 0 eV": 1.1, "−0.3 to 0 eV": 0.87, "0 to 0.3 eV": 0.81, "0 to 1.5 eV": 1.05}, "shares_at_the_fermi_level_percent": {"Ir 5d": 39, "Fe 3d": 28, "Rh 4d": 22, "the rest": 12}, "states_at_the_fermi_level_per_eV_per_atom_of_its_element": {"Fe 3d": 0.67, "Rh 4d": 0.8, "Ir 5d": 0.93}}, "structure": {"cell": {"a": 3.847, "b": 3.849, "c": 7.244}, "sites": [["Fe", "1a", 0, 0, 0], ["Fe", "1c", 0, 0, 0.5], ["Fe", "1f", 0.5, 0.5, 0], ["Rh", "2r", 0, 0.5, 0.2425], ["Ir", "1h", 0.5, 0.5, 0.5], ["Ir", "2s", 0.5, 0, 0.2418]], "relaxed_in": "r²SCAN", "starting_structure": "a calculated one from the Alexandria database"}, "ground_state": {"method": "r²SCAN", "program": "our DFT code", "energy_above_hull_meV_per_atom": 64, "magnetic_order": "ferrimagnetic"}, "notes_on_the_results": {"notes": ["Within 1.5 eV of the Fermi level the density of states, per eV and atom and averaged over about 0.1 eV, is highest (1.90) at +1.40 eV. Within 1.5 eV of the Fermi level it is lowest (0.58) at +0.35 eV."]}, "run_times": {"this_property": ["Our DFT code, r²SCAN single point with density of states (8 atoms, 405 k-points, 2,601-point k-mesh for the density of states, spin-polarised): 51 s on 16 vCPUs (AMD EPYC)."]}}